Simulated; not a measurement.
{"formula": "ZnO", "space_group": "F-43m", "property": "Pockels effect", "method": {"name": "r²SCAN perturbation theory for χ⁽²⁾, the Raman tensors, the Born charges and the vibrations at Γ, in a clamped cell at 0 K and at low optical frequency", "program": "The DFT code, with our own scripts for combining those by Veithen, Gonze and Ghosez's formula", "known_error": "In our tests on three crystals whose gaps in r²SCAN are under 1.5 eV, CdSe's r was 0.9 times the measured one, GaAs's 1.4 times, and CuCl's had the wrong sign."}, "notes": ["r is in Voigt's notation, with x, y and z along a, b and c. Symmetry gives the entries that aren't listed, and all change sign in the inverted crystal.", "Each largest value is over all polarisations of the light and directions of the field. The field's sense, which isn't given, is the one that makes r positive, and its parts' signs follow that.", "A field E changes the refractive index n by −n³rE/2.", "A direction in square brackets is a lattice vector's.", "r²SCAN can make the gap of an oxide of Zn far too narrow and the electrons' response too large, as in our tests it made ZnO's d₃₃ three times what Zu et al. (arXiv:2304.14532) measured.", "The remaining notes are on the crystal's structure and ground state.", "A real form can lie above another if it is made at high pressure or temperature. DFT can also misrank two forms, as r²SCAN puts rutile above anatase, and hcp Co above bcc.", "The gap of an oxide of Zn, Cd, In or tetravalent Sn in r²SCAN is often half the real one."], "caution": "The crystal's structure or ground state is in some doubt; see the notes after the results.", "structure": {"cell": {"a": 4.553}, "sites": [["Zn", "4a", 0, 0, 0], ["O", "4c", 0.25, 0.25, 0.25]], "relaxed_in": "r²SCAN", "starting_structure": "a calculated one from the Materials Project"}, "values": {"largest_r_pm_per_V": 4.29, "largest_n3r_pm_per_V": 41.0, "largest_n3r_over_the_permittivity_along_the_field_pm_per_V": 4.43, "of_the_largest_r": {"light_polarised": "along [111]", "field": "along [111]", "electrons_part_pm_per_V": 4.73, "ions_part_pm_per_V": -0.44, "clamped_permittivity_along_the_field": 9.26, "vibrations_that_give_most": [{"frequency_cm-1": 390, "part_pm_per_V": -0.44, "kinetic_energy": "80% on O and 20% on Zn"}]}, "r_pm_per_V": {"r41": 3.71}, "electrons_parts_pm_per_V": {"r41": 4.1}, "ions_parts_pm_per_V": {"r41": -0.38}, "refractive_index": 2.123}, "measured": ["Measured on ZnO (P63mc): refractive index 2.1 (at 525 nm, approximate, for 500-550 nm).", "Measured on ZnO (P63mc): refractive index 2 (visible).", "Measured on ZnO (wurtzite, P63mc): refractive index 2.008 (one of two listed values)."], "ground_state": {"method": "r²SCAN", "program": "dft", "energy_above_hull_meV_per_atom": 9, "magnetic_order": "none"}, "notes_on_the_results": {"notes": ["The electrons' response keeps r²SCAN's own gap, which is about 1.1 eV on its k-mesh, though a mesh can miss the band edges. The cell is clamped, as above its acoustic resonances, so the part that a piezoelectric strain adds is left out.", "The product n³r is largest for about the same light and field as r.", "The ratio of n³r to the clamped permittivity along the field is largest for about the same light and field as r.", "The remaining notes are on the crystal's structure and ground state.", "The crystal lies 9 meV per atom above another structure of this formula, a measured one (COD 2300450) in space group P6_3mc."]}, "run_times": {"this_property": ["r²SCAN DFPT Raman tensors and χ⁽²⁾ with their ground state (2 atoms, 7×7×7 k-mesh, 10×10×10 k-mesh for the field's response in a reduced basis): 85 s on 16 vCPUs (AMD EPYC).", "r²SCAN DFPT Γ-point phonons, permittivity and Born charges with their ground state (2 atoms, 10×10×10 k-mesh, 10×10×10 k-mesh for the field's response in a reduced basis): 17 s on 4 vCPUs (AMD EPYC).", "Together these used 24 vCPU-minutes."]}}